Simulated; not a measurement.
{"formula": "NaAgZn2Cl6", "space_group": "C2/c", "property": "relaxed structure and formation energy", "method": {"name": "r²SCAN+rVV10", "program": "dft"}, "notes": ["A learned potential took the relaxation's first steps, and DFT finished it. No distortion of lower symmetry was looked for, except any that an order of spins or orbitals brings, so the crystal may be unstable against one.", "The hull is built from a list of measured and predicted phases of these elements, in the same method. Most of those were relaxed by a learned potential and then loosely by DFT, which in a few left the potential's cell as it was.", "In our tests the cohesive energies of 22 transition metals missed by 0.4 eV per atom on average, and a compound carries its elements' errors in proportion.", "A label such as Cl1 counts that element's sites, in the structure's order.", "The formation energy is relative to bcc Na, fcc Ag, hcp Zn and Cl₂ molecules.", "Our list of phases has no other structure of this formula, so none was compared.", "r²SCAN+rVV10 puts Cu's and Ag's filled d levels too high, so such a compound's gap is typically 1 to 2 eV too narrow, and can close."], "structure": {"cell": {"a": 12.634, "b": 11.532, "c": 6.614, "beta": 101.06}, "sites": [["Na", "4e", 0, 0.2293, 0.25], ["Ag", "4e", 0, 0.5989, 0.25], ["Zn", "8f", 0.2, 0.0891, 0.789], ["Cl", "8f", 0.1194, 0.4155, 0.1382], ["Cl", "8f", 0.1326, 0.2483, 0.624], ["Cl", "8f", 0.1341, 0.0708, 0.0917]], "relaxed_in": "r²SCAN+rVV10", "before_relaxation": {"source": "a calculated one from the Alexandria database", "space_group": "C2/c", "cell": {"a": 12.901, "b": 12.055, "c": 6.763, "beta": 102.67}, "sites": [["Na", "4e", 0, 0.2261, 0.25], ["Ag", "4e", 0, 0.6043, 0.25], ["Zn", "8f", 0.2035, 0.088, 0.7926], ["Cl", "8f", 0.1158, 0.4146, 0.1346], ["Cl", "8f", 0.1312, 0.2416, 0.63], ["Cl", "8f", 0.1392, 0.0664, 0.0898]]}}, "values": {"formation_energy_eV_per_atom": -1.41, "energy_above_hull_meV_per_atom": 12, "cohesive_energy_eV_per_atom": 2.96, "band_gap_eV": 3.09, "gap_is_direct": false, "least_direct_gap_eV": 3.18, "density_g_per_cm3": 3.33, "volume_Å3_per_atom": 23.64, "magnetic_order": "none", "dimensions_of_bonding": 3, "is_polar": false, "nearest_neighbours_Å": {"Zn–Cl": 2.22, "Ag–Cl": 2.67, "Na–Cl": 2.72}, "neighbours": {"Na": "6 Cl (2 at 2.72, 2 at 2.80 and 2 at 2.83 Å) [NaCl₆ octahedron, angles 80 to 99°]", "Ag": "6 Cl (2 at 2.67, 2 at 2.72 and 2 at 2.78 Å) [AgCl₆ octahedron, angles 81 to 97°]", "Zn": "4 Cl (1 at 2.22, 1 at 2.24 and 2 at 2.32 Å) [ZnCl₄ tetrahedron, angles 105 to 114°]", "Cl1": "1 Zn at 2.24 Å, 2 Ag at 2.72 and 2.78 Å and 1 Na at 2.80 Å", "Cl2": "1 Zn at 2.22 Å, 1 Ag at 2.67 Å and 1 Na at 2.72 Å", "Cl3": "2 Zn at 2.32 Å (114° apart) and 1 Na at 2.83 Å"}, "shortest_distances_of_other_pairs_Å": {"Na–Ag": 3.86, "Zn–Zn": 3.89}, "lowest_mixture_of_other_formulas": [{"formula": "ZnCl2", "space_group": "P4_2/nmc", "share_of_atoms": 0.45, "formation_energy_eV_per_atom": -1.424, "structure_is_from": "the Materials Project"}, {"formula": "Na2ZnCl4", "space_group": "Pnma", "share_of_atoms": 0.35, "formation_energy_eV_per_atom": -1.849, "structure_is_from": "the Materials Project"}, {"formula": "AgCl", "space_group": "Fm-3m", "share_of_atoms": 0.2, "formation_energy_eV_per_atom": -0.673, "structure_is_from": "the Materials Project"}], "energy_above_that_mixture_meV_per_atom": 12}, "notes_on_the_results": {"notes": ["Through its 6 Cl, Na shares edges with 3 Ag, and corners with 8 Zn. Through its 6 Cl, Ag shares edges with 3 Na and 2 Ag, and corners with 6 Zn. Through its 4 Cl, Zn shares corners with 4 Na, 3 Ag and 2 Zn (Zn–Cl–Zn 114°).", "No moments survive from a start with parallel spins.", "The band gap is indirect, from the zone-boundary point k = (1, 0, 0) to Γ. The least direct gap lies at Γ. Here k is in the reciprocal axes of the conventional cell."], "on_the_method": {"known_error": "On compounds with a large volume per atom in our tests, it missed measured formation enthalpies by 0.06 eV per atom and volumes by 1.7% on average. Its competing phases and elements may have used any of our builds. Put on one zero, their energies agreed within 0.13 meV per atom in nine of ten, but about one magnetic run in fifty ended in another state."}}, "run_times": {"relaxation_and_ground_state": ["The learned potential PET-MAD, first guess at the structure, which DFT may not use (20 atoms): 9 s on 4 vCPUs (AMD EPYC).", "r²SCAN+rVV10 single point, 2 runs (20 atoms): 11 s (90 k-points) and 15 s (24 k-points, spin-polarised) on 16 vCPUs (Intel Xeon).", "r²SCAN+rVV10 relaxation (20 atoms, 24 k-points, 6 steps): 13 s on 16 vCPUs (Intel Xeon).", "r²SCAN+rVV10 single point with band energies, 2 runs (20 atoms, 24 k-points): 8 s (bands at 10 k-points) and 22 s (bands at 68 k-points) on 16 vCPUs (Intel Xeon).", "Together these used 19 vCPU-minutes."]}}